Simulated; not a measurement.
{"formula": "CrZn12", "space_group": "I4/mmm", "property": "magnetic ground state among collinear orders", "method": {"name": "r²SCAN", "program": "dft", "known_error": "On metals of V to Ni other than oxides and halides in our tests, it told rightly whether a magnet has a net moment or is an antiferromagnet in 82 of 96, made strong magnets' net moments 14% too large on average, and gave moments to 13 of 22 that have no magnetic order. Its competing phases and elements may have used any of our builds. Put on one zero, their energies agreed within 0.13 meV per atom in nine of ten, but about one magnetic run in fifty ended in another state."}, "notes": ["The moments are spins alone, and a site's is that within a sphere whose radius is about 0.4 of its atom's shortest bond.", "A label such as Zn1 counts that element's sites, in the structure's order.", "The polarisation is averaged over about 0.1 eV.", "Moments that are too large can reverse the polarisation's sign, as they do in iron.", "r²SCAN puts the magnetic metals Cr, Fe and Co too low in energy beside many of their compounds, so one that has been made can seem unstable, most of all where that element is among its competing phases.", "In our tests r²SCAN made most magnetic metals' net moments too large, a few by over half. A weak moment can be several times too large, and even a large one may not be real."], "caution": "Some of these results are doubtful; see the notes after them.", "structure": {"cell": {"a": 8.636, "c": 5.065}, "sites": [["Cr", "2a", 0, 0, 0], ["Zn", "8f", 0.25, 0.25, 0.25], ["Zn", "8i", 0.349, 0, 0], ["Zn", "8j", 0.2859, 0.5, 0]], "relaxed_in": "r²SCAN", "starting_structure": "a guess, made by putting other elements into another crystal's structure, and relaxing or resizing it with learned potentials"}, "values": {"magnetic_order": "ferromagnetic", "kind_of_order_is_decided_in_this_method": true, "net_moment_μB_per_formula_unit": 3.24, "magnetisation_T": 0.2, "site_moments_μB": {"Cr": 3.85, "Zn1": -0.03, "Zn2": -0.04, "Zn3": -0.04}, "spin_polarisation_at_fermi_level_percent": 8, "list_of_orders": [{"order": "parallel spins", "energy_meV_per_magnetic_atom": 0}, {"order": "spins opposed in none of the Cr–Cr pairs at 5.04 Å and 1/4 at 6.61 Å", "energy_meV_per_magnetic_atom": 19.4}, {"order": "spins opposed in none of the Cr–Cr pairs at 5.04 Å and all at 6.61 Å", "energy_meV_per_magnetic_atom": 104}, {"order": "spins opposed in none of the Cr–Cr pairs at 5.04 Å and half at 6.61 Å", "energy_meV_per_magnetic_atom": 104}, {"order": "spins opposed in all of the Cr–Cr pairs at 5.04 Å and half at 6.61 Å", "energy_meV_per_magnetic_atom": 152}]}, "ground_state": {"method": "r²SCAN", "program": "dft", "energy_above_hull_meV_per_atom": 64}, "notes_on_the_results": {"notes": ["By their coarse meshes of k-points, the list's energies can be several meV off.", "This is the lowest state found from five collinear starts. The list's distances and energies, per Cr, are from rougher runs with fewer k-points, on the structure relaxed from parallel spins. With the two compared states relaxed and with the full k-points, the best other state lies 13.7 meV per Cr higher. The best other state turns over less often than the simplest orders do, as with two layers up and two down, or unevenly, as with one spin in four. Against parallel spins, the lowest of the simplest lies at +87 meV per Cr with the full k-points."]}}